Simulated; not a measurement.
{"formula": "Ca3SiO5", "space_group": "P6_3mc", "property": "effective masses", "method": {"name": "r²SCAN without spin–orbit coupling or phonons, as the bare bands' conductivity masses, averaged over each edge's carriers at 300 K", "program": "The DFT code and BoltzTraP2 26.3.1", "known_error": "In our tests against HSE06 with spin–orbit coupling, r²SCAN's mean masses were 8% off for the electrons of 12 semiconductors and 13% off for the holes of nine, which were mostly too light."}, "notes": ["A carrier's mass is the harmonic mean over directions.", "The distance to the next band is the least at one k-point, among the states within 0.1 eV of the edge.", "Values are capped at 50 mₑ. A heavier mass is only rough, and the interpolation's noise can make it far too light.", "The remaining notes are on the crystal's structure and ground state.", "The gap in r²SCAN is typically 20 to 30% too narrow, by our tests."], "values": {"electron_mass_mₑ": 0.51, "electron_masses_by_direction_mₑ": {"in the ab plane": 0.52, "along c": 0.48}, "electron_density_of_states_mass_mₑ": 0.5, "effective_density_of_conduction_states_at_300_K_per_cm3": 8.9e+18, "conduction_bottom_at": "Γ", "distance_to_the_next_conduction_band_eV": 1.35, "hole_mass_mₑ": 1.8, "hole_masses_by_direction_mₑ": {"in the ab plane": "over 50", "along c": 0.6}, "hole_density_of_states_mass_mₑ": 9.1, "effective_density_of_valence_states_at_300_K_per_cm3": 6.8e+20, "valence_top_at": "K", "distance_to_the_next_valence_band_eV": 1.22}, "structure": {"cell": {"a": 7.193, "c": 5.464}, "sites": [["Ca", "6c", 0.1511, 0.8489, 0], ["Si", "2b", "1/3", "2/3", 0.464], ["O", "2a", 0, 0, 0.2573], ["O", "2b", "1/3", "2/3", 0.161], ["O", "6c", 0.2095, 0.7905, 0.5631]], "relaxed_in": "r²SCAN", "starting_structure": "a calculated one from the Materials Project"}, "ground_state": {"method": "r²SCAN", "program": "dft", "energy_above_hull_meV_per_atom": 28, "magnetic_order": "none"}, "notes_on_the_results": {"notes": ["Holes, whose edge lies at K: 570 mₑ in the ab plane and 0.60 along c, with a harmonic mean of 1.79. Their density-of-states mass, with all bands and valleys, is 9.06 mₑ. At the edge's own wavevector, the next band lies 1.49 eV lower. Among the states within 0.1 eV of the edge, that vertical distance falls to about 1.22 eV.", "The remaining notes are on the crystal's structure and ground state.", "Another structure of this formula, one from the Materials Project in space group P-1, lies 12 meV per atom below the crystal."]}, "run_times": {"this_property": ["r²SCAN single point with band energies (18 atoms, 80 k-points, bands at 35 k-points): 17 s on 4 vCPUs (AMD EPYC).", "r²SCAN single point with band energies, 4 runs (18 atoms, 80 k-points): from 13 s (bands at 98 k-points) to 23 s (bands at 320 k-points) on 16 vCPUs (AMD EPYC), summing to 72 s.", "BoltzTraP2, band interpolation and Boltzmann transport (18 atoms, 2 bands, 306 irreducible k-points): 4 s on 4 vCPUs (AMD EPYC).", "Together these used 21 vCPU-minutes."]}}